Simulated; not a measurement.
{"formula": "C", "crystal": "diamond", "space_group": "Fd-3m", "property": "how much a point defect lowers the lattice thermal conductivity", "of": {"defect": "O on C's site", "site": "8a (0.125, 0.125, 0.125)", "charge": 1, "unpaired_electrons": 1, "guest's_distance_from_that_site_in_r²SCAN_Å": 0.25, "masses_amu": {"O": 16.0, "C": 12.0}, "1e20_per_cm3_as_percent_of_the_atoms": 0.056}, "series": ["Defects on C's site in diamond, at a charge of +1, as scatterers of heat", "O on C's site in diamond, at each charge, as a scatterer of heat", "O on C's site in different crystals, at a charge of +1, as a scatterer of heat"], "method": {"programs": "VASP 6.6.1 for the forces, phono3py 4.13 for three-phonon scattering and the Boltzmann equation, FourPhonon 1.3 for four-phonon scattering, and our own scripts for the sum over the three lowest branches, isotope scattering (by Tamura's formula), relaxations, force constants and T-matrix", "steps": ["The defect's spin and starting structure were taken from a separate search of ours in VASP, among several structures. By that search's energies in r²SCAN, set against HSE06's band edges, this is its stable charge for Fermi levels from 0.46 to 2.1 eV above the valence-band top, in a gap of 5.3 eV.", "It was relaxed in r²SCAN in supercells of 64 and 216 sites, and from r²SCAN's structure in HSE06 and in PBEsol in 64, each at that method's own lattice constants, in a uniform background charge, with its spin held. Since one k-point can distort a defect in the small supercell, r²SCAN relaxed it there with 4 symmetric ones, and the force that one alone then leaves was taken out of the other two methods' relaxations. Its distances and stretching constants are given for the large supercell in r²SCAN, and for the small one in the other two. ", "In each of those, force constants were calculated for the guest and its first neighbours, and for any far-moved or spin-bearing atoms and their neighbours, by moves of ±0.02 Å, with symmetry used for equivalent atoms. In r²SCAN's small supercell that was done for the nearest 17 atoms, out to about the second neighbours, and every method takes the outer ones' part from there. HSE06 and PBEsol take the change from the small supercell to the large one from r²SCAN. Further out, to about 7 Å, the change in the force constants comes from the defect's strain and the pure crystal's third-order constants.", "Each phonon's rate of scattering is the T-matrix's, which holds to all orders for one defect in an endless crystal (after Mingo and others, 2010). It's averaged over the defect's orientations, multiplied by the concentration, and added to the phonon's other rates. A rate that is given for a frequency is a weighted mean over the phonons within about 12% of it, each scaled to it as the fourth power (or within about 20% and as the square, for the pure crystal's). So near a sharp resonance it can be far from the rate at that very frequency. Mass and bonds interfere, so their separate parts don't add up to the whole. A resonance here is a frequency at which one scattering channel's phase shift rises through an odd multiple of π/2, where that channel scatters as strongly as it can. It may be sharp or very broad, and is counted only if the shift goes on by at least 0.1π before it falls back. The shifts are found with the crystal's spectrum smoothed over about 0.2% of its highest frequency, so a resonance that needs a sharper feature of that spectrum, such as a flat band's edge, isn't counted. In 200 tests on coarser grids of frequencies and wavevectors, 96% gave the same result within 3%. In the others the lowest resonance moved by up to 60%, or was found on only one grid.", "The pure crystal was relaxed in each method, at 0 K and with no thermal expansion. HSE06's was relaxed in r²SCAN with the hybrid's change in the forces and stress added, as found in a supercell of 64 atoms.", "Its harmonic force constants come from moving each atom by ±0.02 Å, in r²SCAN in a supercell of 216 atoms. HSE06's and PBEsol's are those, plus the method's own difference from r²SCAN in 64 atoms. Each supercell has one k-point, away from Γ, and a cutoff of 420 eV.", "Its third- and fourth-order constants were fitted to the forces in small, randomly shaken supercells, in r²SCAN and in PBEsol. HSE06 has no fit of its own. It takes r²SCAN's, with the third order multiplied by 1.06, the ratio of the two methods' cubic forces in one shaken supercell.", "The conductivity is the lattice's alone, with three-phonon, four-phonon and natural isotope scattering, and is a mean over directions unless one is named. Relaxation times were summed over a mesh of 29,791 wavevectors, except in the three lowest branches, which our own script summed over 6,000 distinct ones that crowd towards Γ. There the three- and four-phonon rates are interpolated, with the three-phonon ones near Γ calculated on meshes two and four times as fine. For longer waves than were calculated, both are taken to fall as the square of the frequency. What the full solution of the Boltzmann equation adds to the relaxation times' result was taken from a mesh of 9,261 wavevectors, and the tunnelling between branches was added."], "known_error": "This method missed our pass mark against measurements at 300 K. For 11 impurities that give few free carriers, r²SCAN's added thermal resistivity is typically off by a factor of 1.6, either way, where the mark was 1.5. The worst three are off by 2.5 to 3, and the conductivity itself typically by 22%. Of 21 pairs of their samples that differ clearly, 15 are in the right order. A twelfth impurity gave no result. It's much worse for dopants that give free carriers. For five in Si, 3C-SiC and GaN, the measured added resistivity is typically four times r²SCAN's, and can be far more, probably because the carriers' own scattering is left out. So these values aren't those of a crystal with that many free carriers. The change in the force constants is cut off beyond the nearest atoms, in every method alike. Against r²SCAN's own forces for a frozen sound wave, on ten dopants, that put the bonds' part of the scattering off by about 10% in the middle of the acoustic band, and by a typical factor of 1.5 (2.7 at worst) at the lowest frequencies tested, either way. Against published calculations of 12 defects, r²SCAN's added resistivity is within 40% for nine. For three shallow dopants it's about two to four times smaller than theirs, which we haven't explained."}, "results": {"r²SCAN": {"mean_conductivity_at_300_K_without_free_carriers_W_per_m_K": {"pure": 2250, "1e17 per cm³": 2240, "1e18 per cm³": 2150, "1e19 per cm³": 1650, "1e20 per cm³": 789, "1e21 per cm³": 327}, "defects_per_cm3_that_lower_it_by": {"a tenth": 2.6e+18, "half": 3.8e+19}, "with_1e20_defects_per_cm3": {"fall_at_300_K_percent": 65, "added_thermal_resistivity_at_300_K_m_K_per_kW": 0.82, "conductivity_at_300_K_with_part_of_the_scattering_W_per_m_K": {"the change of mass alone": 1900, "the change of the bonds alone": 840}, "other_conductivities_W_per_m_K": {"at 200 K": {"pure": 4770, "with_defects": 1690}, "at 400 K": {"pure": 1540, "with_defects": 595}, "at 600 K": {"pure": 964, "with_defects": 468}, "with boundaries that limit free paths to 20 nm, at 300 K": {"pure": 77.9, "with_defects": 63.8}, "with boundaries that limit free paths to 100 nm, at 300 K": {"pure": 314, "with_defects": 177}, "with boundaries that limit free paths to 1000 nm, at 300 K": {"pure": 1220, "with_defects": 403}}, "below_which_half_of_the_heat_is_carried_by_relaxation_times_at_300_K": {"frequency_THz": {"pure": 14}, "free_path_nm": {"pure": 500}}, "mean_scattering_rates_of_phonons_at_300_K_per_ns": {"4 THz": {"by_the_defects": 0.19, "by_their_mass_alone": 0.0048, "by_their_bonds_alone": 0.18, "in_the_pure_crystal": 4.3}, "6 THz": {"by_the_defects": 1.1, "by_their_mass_alone": 0.026, "by_their_bonds_alone": 1.0, "in_the_pure_crystal": 8.7}, "8 THz": {"by_the_defects": 4.3, "by_their_mass_alone": 0.091, "by_their_bonds_alone": 3.9, "in_the_pure_crystal": 13}, "12 THz": {"by_the_defects": 47, "by_their_mass_alone": 0.64, "by_their_bonds_alone": 33, "in_the_pure_crystal": 19}, "16 THz": {"by_the_defects": 150, "by_their_mass_alone": 4.0, "by_their_bonds_alone": 110, "in_the_pure_crystal": 21}, "24 THz": {"by_the_defects": 110, "by_their_mass_alone": 10, "by_their_bonds_alone": 120, "in_the_pure_crystal": 40}}}, "lowest_resonance": {"frequency_THz": 16}, "the_guest's_neighbours": [{"to": "3 C", "distance_Å": 1.55, "stretching_constant_eV_per_Å2": 1.2}, {"to": "1 C", "distance_Å": 2.09, "stretching_constant_eV_per_Å2": 5.7}], "C's_neighbours_in_the_pure_crystal": [{"to": "4 C", "distance_Å": 1.54, "stretching_constant_eV_per_Å2": 13.8}], "principal_stiffnesses_against_moving_that_atom_alone_eV_per_Å2": {"O": [21.3, 25.3, 25.3], "C in the pure crystal": [46.2, 46.2, 46.2]}}, "HSE06": {"mean_conductivity_at_300_K_without_free_carriers_W_per_m_K": {"pure": 2510, "1e17 per cm³": 2500, "1e18 per cm³": 2420, "1e19 per cm³": 1890, "1e20 per cm³": 918, "1e21 per cm³": 379}, "defects_per_cm3_that_lower_it_by": {"a tenth": 2.9e+18, "half": 4.2e+19}, "with_1e20_defects_per_cm3": {"fall_at_300_K_percent": 63, "added_thermal_resistivity_at_300_K_m_K_per_kW": 0.69, "conductivity_at_300_K_with_part_of_the_scattering_W_per_m_K": {"the change of mass alone": 2130, "the change of the bonds alone": 985}, "other_conductivities_W_per_m_K": {"at 200 K": {"pure": 5440, "with_defects": 1960}, "at 400 K": {"pure": 1700, "with_defects": 681}, "at 600 K": {"pure": 1060, "with_defects": 529}, "with boundaries that limit free paths to 20 nm, at 300 K": {"pure": 79.3, "with_defects": 65.9}, "with boundaries that limit free paths to 100 nm, at 300 K": {"pure": 323, "with_defects": 188}, "with boundaries that limit free paths to 1000 nm, at 300 K": {"pure": 1300, "with_defects": 443}}, "below_which_half_of_the_heat_is_carried_by_relaxation_times_at_300_K": {"frequency_THz": {"pure": 14}, "free_path_nm": {"pure": 580}}, "mean_scattering_rates_of_phonons_at_300_K_per_ns": {"4 THz": {"by_the_defects": 0.17, "by_their_mass_alone": 0.0045, "by_their_bonds_alone": 0.16, "in_the_pure_crystal": 3.3}, "6 THz": {"by_the_defects": 1.0, "by_their_mass_alone": 0.025, "by_their_bonds_alone": 0.93, "in_the_pure_crystal": 6.9}, "8 THz": {"by_the_defects": 3.9, "by_their_mass_alone": 0.085, "by_their_bonds_alone": 3.4, "in_the_pure_crystal": 11}, "12 THz": {"by_the_defects": 39, "by_their_mass_alone": 0.6, "by_their_bonds_alone": 29, "in_the_pure_crystal": 17}, "16 THz": {"by_the_defects": 140, "by_their_mass_alone": 3.7, "by_their_bonds_alone": 96, "in_the_pure_crystal": 19}, "24 THz": {"by_the_defects": 120, "by_their_mass_alone": 10, "by_their_bonds_alone": 110, "in_the_pure_crystal": 38}}}, "lowest_resonance": {"frequency_THz": 19}, "the_guest's_neighbours": [{"to": "3 C", "distance_Å": 1.52, "stretching_constant_eV_per_Å2": 3.9}, {"to": "1 C", "distance_Å": 2.08, "stretching_constant_eV_per_Å2": 5.9}], "C's_neighbours_in_the_pure_crystal": [{"to": "4 C", "distance_Å": 1.53, "stretching_constant_eV_per_Å2": 15.6}], "principal_stiffnesses_against_moving_that_atom_alone_eV_per_Å2": {"O": [23.8, 30.1, 30.1], "C in the pure crystal": [48.9, 48.9, 48.9]}}, "PBEsol": {"mean_conductivity_at_300_K_without_free_carriers_W_per_m_K": {"pure": 2220, "1e17 per cm³": 2210, "1e18 per cm³": 2130, "1e19 per cm³": 1630, "1e20 per cm³": 782, "1e21 per cm³": 316}, "defects_per_cm3_that_lower_it_by": {"a tenth": 2.6e+18, "half": 3.8e+19}, "with_1e20_defects_per_cm3": {"fall_at_300_K_percent": 65, "added_thermal_resistivity_at_300_K_m_K_per_kW": 0.83, "conductivity_at_300_K_with_part_of_the_scattering_W_per_m_K": {"the change of mass alone": 1890, "the change of the bonds alone": 825}, "other_conductivities_W_per_m_K": {"at 200 K": {"pure": 4770, "with_defects": 1660}, "at 400 K": {"pure": 1510, "with_defects": 594}, "at 600 K": {"pure": 934, "with_defects": 467}, "with boundaries that limit free paths to 20 nm, at 300 K": {"pure": 79.5, "with_defects": 64.9}, "with boundaries that limit free paths to 100 nm, at 300 K": {"pure": 319, "with_defects": 178}, "with boundaries that limit free paths to 1000 nm, at 300 K": {"pure": 1210, "with_defects": 398}}, "below_which_half_of_the_heat_is_carried_by_relaxation_times_at_300_K": {"frequency_THz": {"pure": 14}, "free_path_nm": {"pure": 490}}, "mean_scattering_rates_of_phonons_at_300_K_per_ns": {"4 THz": {"by_the_defects": 0.23, "by_their_mass_alone": 0.0051, "by_their_bonds_alone": 0.22, "in_the_pure_crystal": 4.1}, "6 THz": {"by_the_defects": 1.3, "by_their_mass_alone": 0.028, "by_their_bonds_alone": 1.2, "in_the_pure_crystal": 8.2}, "8 THz": {"by_the_defects": 5.3, "by_their_mass_alone": 0.097, "by_their_bonds_alone": 4.6, "in_the_pure_crystal": 13}, "12 THz": {"by_the_defects": 62, "by_their_mass_alone": 0.71, "by_their_bonds_alone": 40, "in_the_pure_crystal": 19}, "16 THz": {"by_the_defects": 150, "by_their_mass_alone": 4.5, "by_their_bonds_alone": 130, "in_the_pure_crystal": 22}, "24 THz": {"by_the_defects": 92, "by_their_mass_alone": 9.6, "by_their_bonds_alone": 100, "in_the_pure_crystal": 42}}}, "lowest_resonance": {"frequency_THz": 14}, "the_guest's_neighbours": [{"to": "3 C", "distance_Å": 1.55}, {"to": "1 C", "distance_Å": 2.05}], "C's_neighbours_in_the_pure_crystal": [{"to": "4 C", "distance_Å": 1.54, "stretching_constant_eV_per_Å2": 14.2}], "principal_stiffnesses_against_moving_that_atom_alone_eV_per_Å2": {"O": [17.8, 23.0, 23.0], "C in the pure crystal": [45.1, 45.1, 45.1]}}}, "agreement": "At 300 K, 1e20 of these defects per cm³ lower the mean conductivity by 65% in r²SCAN, 63% in HSE06 and 65% in PBEsol. So the methods agree closely on the added resistivity, whose largest value is 1.20 times the smallest. Beside that of the C that it replaces, the guest's mean stiffness is 48% lower in r²SCAN, 43% lower in HSE06 and 53% lower in PBEsol. In every method the change of the bonds alone scatters more than that of mass. The lowest resonance is at 16 THz in r²SCAN, 19 THz in HSE06 and 14 THz in PBEsol.", "structure": {"host": {"cell_in_Å": {"r²SCAN": {"a": 3.561}, "HSE06": {"a": 3.543}, "PBEsol": {"a": 3.555}}, "sites_in_r²SCAN": [["C", "8a", 0.125, 0.125, 0.125]], "origin_choice": 2, "starting_structure": "a measured one from the Crystallography Open Database"}, "the_guest's_place_in_r²SCAN_as_fractions_of_the_cell": [0.166, 0.166, 0.166], "nearby_atoms_in_r²SCAN_in_Å_from_the_guest_with_x_along_a_and_y_in_the_plane_of_a_and_b": [["O", 0.0, 0.0, 0.0], ["C", 0.81, -1.04, 0.81], ["C", 0.81, 0.81, -1.04], ["C", -1.04, 0.81, 0.81], ["C", -1.21, -1.21, -1.21], ["C", -0.14, 1.66, 1.66], ["C", 1.66, 1.66, -0.14], ["C", 1.66, -0.14, 1.66], ["C", -1.91, -0.15, 1.63], ["C", 1.63, -0.15, -1.91], ["C", -0.15, 1.63, -1.91], ["C", -1.91, 1.63, -0.15], ["C", -0.15, -1.91, 1.63], ["C", 1.63, -1.91, -0.15], ["C", 2.54, 0.75, 0.75], ["C", 0.75, 0.75, 2.54], ["C", 0.75, 2.54, 0.75]]}, "notes": {"on all the methods": ["These values are for this defect alone, spread at random, with no clusters or precipitates. The higher concentrations may be far more than the crystal can dissolve.", "A charged defect comes with free carriers or with other defects that balance its charge, and their own scattering is left out, as is any heat that carriers conduct. For a shallow dopant, the free carriers can scatter more than the dopant does.", "Scattering by the defect's spin, or by its hopping between equivalent distortions, is left out.", "Spin–orbit coupling is left out.", "In r²SCAN, the added resistivity at 1e20 per cm³ changes by 0.72% without the finest mesh of wavevectors, by relaxation times, and by 2.7% if the second neighbours' own force constants come from the strain alone.", "In the small supercell, one k-point leaves a force of up to 0.14 eV/Å in r²SCAN on the structure that was relaxed with several. So the defect feels its periodic images strongly there, and the other methods' differences from r²SCAN are less sure.", "The pure crystal's own force constants and scattering rates were calculated once beforehand, in 65 core-hours, which the runs below leave out.", "VASP prints its BRMIX warning once in a charged cell's first, rough run, since that starts from neutral atoms' density. That one is harmless."]}, "run_times": ["r²SCAN relaxation in VASP, 2 runs (64 to 216 atoms): 210 to 563 s each on 32 vCPUs (AMD EPYC, Intel Xeon).", "r²SCAN relaxation in VASP (64 atoms): 38 s on 16 vCPUs (AMD EPYC).", "r²SCAN force constants in VASP (64 atoms): 581 s on 16 vCPUs (Intel Xeon).", "the change in the force constants, and the supercell's stability, 4 runs: 2 s each on 4 vCPUs (AMD EPYC, Intel Xeon).", "r²SCAN force constants in VASP, 4 runs (216 atoms): 564 to 1,213 s each on 32 vCPUs (AMD EPYC, Intel Xeon).", "the T-matrix, and the Boltzmann equation in phono3py, 3 runs: 304 to 385 s each on 16 vCPUs (AMD EPYC, Intel Xeon).", "the scattering's phase shifts, for any resonances, 3 runs: 86 to 104 s each on 16 vCPUs (AMD EPYC).", "HSE06 relaxation in VASP (64 atoms): 201 s on 16 vCPUs (Intel Xeon).", "HSE06 single point, with the orbitals' phases, in VASP (64 atoms): 166 s on 16 vCPUs (AMD EPYC).", "HSE06 force constants in VASP (64 atoms): 1,625 s on 16 vCPUs (AMD EPYC).", "PBEsol relaxation in VASP (64 atoms): 95 s on 16 vCPUs (AMD EPYC).", "PBEsol force constants in VASP (64 atoms): 414 s on 16 vCPUs (AMD EPYC)."]}